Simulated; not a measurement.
{"formula": "MgRh4Zn2Al", "space_group": "P4/mmm", "property": "optical response and colour of a metal", "method": {"name": "r²SCAN", "program": "dft", "known_error": "In our tests on 21 metals, its reflectance near 633 nm missed the measured one by 4 percentage points in the median, but by 19 to 28 in copper, TiN and AuAl₂, and in an earlier test by 38 in VN."}, "notes": ["The spectrum is that of independent particles, without local fields or spin–orbit coupling. The free electrons' damping isn't calculated, but taken as 0.1 eV. The transitions between bands are smeared by 0.1 eV, and their lifetimes, which would smooth peaks and dips, are left out.", "A reflectance is a flat surface's at normal incidence, and the colour is that of its mirror reflection in daylight. They and ε are means over polarisations. The film is free-standing and has that mean ε, and the sunlight is AM1.5G. The sphere is far smaller than the wavelength, and a value for a range is a mean over photon energy.", "The lowest plasmon is taken as the first energy at which ε₁ rises through zero with an ε₂ under 2, or under 5 if that zero is sharp. The strongest peak of energy loss can lie far higher. Over 8 eV ε₁ often grazes zero, so the plasmon can be many eV wide, and another zero could have counted. Its energy hasn't been tested against measurement."], "structure": {"cell": {"a": 4.242, "c": 6.03}, "sites": [["Mg", "1a", 0, 0, 0], ["Rh", "4i", 0, 0.5, 0.2586], ["Zn", "1b", 0, 0, 0.5], ["Zn", "1c", 0.5, 0.5, 0], ["Al", "1d", 0.5, 0.5, 0.5]], "relaxed_in": "r²SCAN", "starting_structure": "a calculated one from the Open Quantum Materials Database"}, "values": {"unscreened_plasma_energy_of_free_electrons_eV": 6.49, "least_unscreened_plasma_energy_over_polarisations_eV": 6.42, "polarisation_of_plasmon_and_onset": "none, as they are those of the mean ε", "lowest_plasmon_eV": 17.03, "interband_onset_eV": null, "reflectance_percent": {"450 nm": 49, "550 nm": 49, "633 nm": 49, "650 nm": 50}, "permittivity_at_633_nm": {"ε1": -1.6, "ε2": 13}, "interband_ε2": {"0.5 eV": 26, "0.75 eV": 22, "1 eV": 18, "1.25 eV": 12, "1.5 eV": 11, "2 eV": 13, "3 eV": 11, "5 eV": 4.5}, "plasmonic_quality_−ε1/ε2_at_633_nm": 0.12, "colour_CIELAB": {"L*": 76, "a*": 0, "b*": -1, "C*": 1}, "sunlight_absorbed_by_an_opaque_piece_percent": 37, "daylight_through_a_10_nm_film_percent": 31, "width_of_hyperbolic_range_eV": 0.0, "absorption_of_a_small_sphere_in_water_um2_per_um3": {"400 to 700 nm": 20, "700 to 1350 nm": 7.3}, "mean_interband_ε2_from_800_to_2500_nm": 17}, "ground_state": {"method": "r²SCAN", "program": "dft", "energy_above_hull_meV_per_atom": 2, "magnetic_order": "none"}, "notes_on_the_results": {"notes": ["The DFT code found the electrons' ground state again for the spectrum, with its own PAW datasets, at the structure that an earlier build had relaxed. The spectrum's ε₁ includes, at each photon energy, the part from the empty bands above those that are summed, and from the atoms' cores where their datasets allow that.", "The free electrons' plasma energy is 6.49 eV (6.5 across c and 6.4 along c). The mean ε₁ first rises through zero at 4.63 eV, but with an ε₂ of 5.0 that is too damped to count as a plasmon. The lowest zero that is sharp, or has little loss, is the plasmon at 17.03 eV.", "Up to 8 eV, the mean ε₂ of the transitions between bands has local peaks of 14 at 2.3 eV and 5.9 at 5.9 eV. It is already over 1 at 0.3 eV, the lowest energy that is looked at, so no onset is given. A clear window, in which it stays under 1 just above the plasmon, is looked for only where the plasmon lies under 5 eV.", "Between 0.5 and 5 eV, a small sphere of it in water absorbs with its most prominent peak at 4.32 eV, where its cross-section for each volume is 69 μm² per μm³ and ε is −0.87 + 5.4i. The sphere's plasmon needs ε₁ near −3.5 and a small ε₂.", "From 4.60 eV to 4.78 eV, ε₁ is negative for one polarisation and positive for another. But to count as hyperbolic it has to be larger in size than ε₂ in both, and no such range is 0.05 eV wide. Within that stretch it comes nearest at 4.68 eV, where ε is 0.22 + 5.2i across c and −0.21 + 4.8i along c.", "ε₁ only grazes zero at the plasmon of 17.03 eV, so a small change in ε₁ would remove that crossing. At energies just above the plasmon it stays under 0.01, and it turns negative again at 17.22 eV. Its widest positive stretch after that is from 18.83 eV to the spectrum's end, at 24.00 eV."]}, "run_times": {"this_property": ["r²SCAN single point with independent-particle optics (8 atoms, 500 k-points, 56 empty bands, k·p interpolation between the k-points): 20 s on 16 vCPUs (Intel Xeon)."]}}